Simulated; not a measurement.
{"guest": "N", "face": "RuAl(100)", "about": "N in place of Al, from the face inwards. That bears on whether it gathers at the face of a growing film of RuAl, or is buried in it. The face was cut from the crystal with a = 2.99 Å, with Al outermost.", "method": "Plane-wave PAW DFT in VASP 6.6.1, with its usual datasets at 450 eV. rev-vdW-DF2 made the structures, from the proposals of the learned potential PET-MAD. RPBE, BEEF-vdW and r²SCAN+rVV10 are single points on those, with all lengths scaled to each one's own lattice. The face is an ideal one, in a small cell with no other defect, and energies are electronic unless they say otherwise. The slab is Al40Ru32, 11.8 Å thick with its lowest 24 atoms held, in a cell of 0.72 nm² by 25.5 Å. Its k-mesh is 3×3 for structures and 4×4 shifted for energies, which are extrapolated from a Gaussian smearing of 0.2 eV, and have a dipole correction. The slab's runs have no spin, and each state was tested for a magnet from one start in rev-vdW-DF2. Against rev-vdW-DF2's, lengths are +1.0% in RPBE, +0.6% in BEEF-vdW, -0.4% in r²SCAN+rVV10. The guest is counted from NH3 less 3/2 H2, in the gas, and the atom that it replaces from solid Al, which needn't be in equilibrium with this compound.", "search": "One Al atom was replaced in each of 3 of its planes. At each site, PET-MAD relaxed 32 starts up to 1.5 Å off the site, and DFT the lowest one or two that stayed within 2.4 Å of it and left the other atoms on theirs. Any structure in which whole planes of the film had slid was set aside, even if lower, since these values are for the unfaulted film. The guest may be lower between the atoms, on top of the face, or where a neighbour has filled the site, none of which is sought here, and nor is any barrier.", "known_errors": ["Our check against measurements, mostly quoted ones, had only lone atoms in pure metals, with no halogen and only two on a lattice site. It added the interstitials' zero-point energies. For the deepest H's energy against the enthalpy of solution in the bulk, in 14 cases (H), rev-vdW-DF2 was off by a mean 0.11 eV (24% of their mean size), and by 21% in the changes between them, which met our mark. The first figure is 42% in RPBE, 52% in BEEF-vdW and 23% in r²SCAN+rVV10. For the face's state against the deepest, beside the enthalpy of segregation, in 15 cases (C, S, Si and H), rev-vdW-DF2 was off by a mean 0.29 eV (23% of their mean size), and by 56% in the changes between them, which missed our mark. The first figure is 25% in RPBE, 25% in BEEF-vdW and 30% in r²SCAN+rVV10. Those on a lattice site were off by 0.70 eV (50%) and 0.75 eV (79%), against measurements that we had marked beforehand as weak.", "In random samples, the differences between a case's states and tops moved by a mean 0.01 eV (1% of their mean size) and at most 0.10 eV, in 174 cases, with two more k-points each way in rev-vdW-DF2. Lone atoms' formation energies then moved by a mean 0.01 eV (1% of their mean size) and at most 0.14 eV, in 171 cases. The Bader charges' grid wasn't tested.", "Our DFT code, a second code with its own datasets, differed on the energies between states and tops by a mean 0.02 eV (1% of their mean size) and at most 0.14 eV, in 122 cases, and in r²SCAN+rVV10 by a mean 0.02 eV (1% of their mean size) and at most 0.15 eV, in 122 cases. It didn't repeat the formation energies.", "On lattice sites, a larger slab moved those differences in rev-vdW-DF2 by a mean 0.11 eV (13% of their mean size) and at most 0.53 eV, in 18 cases, and the formation energies by a mean 0.09 eV (5% of their mean size) and at most 0.59 eV, in 20 cases.", "Between the atoms, a larger slab moved those differences in rev-vdW-DF2 by a mean 0.08 eV (4% of their mean size) and at most 0.37 eV, in 9 cases, and the formation energies by a mean 0.05 eV (4% of their mean size) and at most 0.20 eV, in 9 cases.", "With three times the starts, on the same potential, 1 of 119 states and 1 of 15 tops were new or over 0.05 eV lower."], "sites": [{"site_under_the_outermost_atoms_Å": 0.0, "the_guest_lies": "beside or over the vacancy, rather than in it", "formation_energy_eV": {"rev-vdW-DF2": 2.62, "RPBE": 3.11, "BEEF-vdW": 2.87, "r²SCAN+rVV10": 3.01, "range": "0.49 eV, 17% of their mean size", "signs": "agree"}, "energy_over_that_at_5.8_Å_eV": {"rev-vdW-DF2": -1.93, "RPBE": -1.85, "BEEF-vdW": -1.98, "r²SCAN+rVV10": -1.96, "range": "0.13 eV, 7% of their mean size", "signs": "agree"}, "in_rev-vdW-DF2": {"move_off_the_site_Å": 1.04, "height_over_the_clean_face's_outermost_atoms_Å": -1.04, "nearest_neighbours_Å": {"Al": [1.98], "Ru": [2.03, 2.03, 2.03, 2.03]}, "bader_charge_e": -1.22, "largest_move_of_a_film_atom_Å": 0.21, "it_and_its_neighbours_Å": "N 0.00 0.00 -1.04; Al 0.00 0.00 -3.03; Ru 0.00 2.03 -1.19; Ru 0.00 -2.03 -1.19; Ru 2.03 0.00 -1.19; Ru -2.03 0.00 -1.19"}}, {"site_under_the_outermost_atoms_Å": 2.8, "the_guest_lies": "beside or over the vacancy, rather than in it", "formation_energy_eV": {"rev-vdW-DF2": 4.22, "RPBE": 4.65, "BEEF-vdW": 4.52, "r²SCAN+rVV10": 4.66, "range": "0.44 eV, 10% of their mean size", "signs": "agree"}, "energy_over_that_at_5.8_Å_eV": {"rev-vdW-DF2": -0.32, "RPBE": -0.31, "BEEF-vdW": -0.32, "r²SCAN+rVV10": -0.31, "range": "0.01 eV, 3% of their mean size", "signs": "agree"}, "in_rev-vdW-DF2": {"move_off_the_site_Å": 1.26, "height_over_the_clean_face's_outermost_atoms_Å": -4.08, "nearest_neighbours_Å": {"Al": [1.98], "Ru": [2.02, 2.02, 2.02, 2.02]}, "bader_charge_e": -1.15, "largest_move_of_a_film_atom_Å": 0.26, "it_and_its_neighbours_Å": "N 0.00 0.00 -4.08; Al 0.00 0.00 -6.05; Ru -2.01 0.00 -4.22; Ru 0.00 2.01 -4.22; Ru 2.01 0.00 -4.22; Ru 0.00 -2.01 -4.22"}}, {"site_under_the_outermost_atoms_Å": 5.8, "the_guest_lies": "beside or over the vacancy, rather than in it", "formation_energy_eV": {"rev-vdW-DF2": 4.55, "RPBE": 4.95, "BEEF-vdW": 4.84, "r²SCAN+rVV10": 4.97, "range": "0.42 eV, 9% of their mean size", "signs": "agree"}, "in_rev-vdW-DF2": {"move_off_the_site_Å": 1.32, "height_over_the_clean_face's_outermost_atoms_Å": -5.79, "nearest_neighbours_Å": {"Al": [1.98], "Ru": [2.01, 2.01, 2.02, 2.02]}, "bader_charge_e": -1.15, "largest_move_of_a_film_atom_Å": 0.3, "it_and_its_neighbours_Å": "N 0.00 0.00 -5.79; Al 1.40 1.40 -5.79; Ru 1.10 -0.91 -4.38; Ru -0.91 1.10 -4.38; Ru -0.91 1.10 -7.21; Ru 1.10 -0.91 -7.21"}}], "run_times": ["rev-vdW-DF2 single points on a crystal at several volumes in VASP, 2 runs (1 to 2 atoms): 364 to 379 s each on 16 vCPUs (AMD EPYC).", "RPBE single points on a crystal at several volumes in VASP, 2 runs (1 to 2 atoms): 19 to 29 s each on 16 vCPUs (AMD EPYC).", "BEEF-vdW single points on a crystal at several volumes in VASP, 2 runs (1 to 2 atoms): 347 to 378 s each on 16 vCPUs (AMD EPYC).", "r²SCAN+rVV10 single points on a crystal at several volumes in VASP, 2 runs (1 to 2 atoms): 96 to 100 s each on 16 vCPUs (AMD EPYC).", "a search with the learned potential PET-MAD, 4 runs (72 atoms): 42 to 56 s each on 16 vCPUs (AMD EPYC).", "rev-vdW-DF2 relaxation of a slab in VASP, with the learned potential PET-MAD choosing the steps, 6 runs (72 atoms): 668 to 1,344 s each on 16 vCPUs (AMD EPYC, Intel Xeon).", "rev-vdW-DF2 single point on a slab in VASP, with Bader's charges by critic2, 4 runs (72 atoms): 531 to 845 s each on 16 vCPUs (AMD EPYC).", "RPBE, BEEF-vdW and r²SCAN+rVV10 single points on a slab in VASP, 4 runs (72 atoms): 2,734 to 5,216 s each on 16 vCPUs (AMD EPYC, Intel Xeon).", "rev-vdW-DF2 test for spin in VASP, 4 runs (72 atoms): 2,073 to 3,204 s each on 16 vCPUs (AMD EPYC, Intel Xeon).", "rev-vdW-DF2 relaxation of a molecule, and its single points in four functionals, in VASP, 2 runs (2 to 4 atoms): 132 to 197 s each on 16 vCPUs (AMD EPYC, Intel Xeon)."]}